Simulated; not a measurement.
{"molecule": "LaCl2", "what": "How lanthanum dichloride ionises, takes up an electron and breaks into ions, in the gas", "formula": "Cl2La", "about": "Each species is calculated as one molecule in vacuum, in its lowest form found. Molecules are chosen to fill series, and some have never been made.", "series": ["The ions of MCl2, in the gas", "The ions of LaX2, in the gas", "The ions of LaClₙ, in the gas", "Ions by the loss of Cl from MCl2, in the gas", "Ions by the loss of X from LaX2, in the gas", "Ions by the loss of Cl from LaClₙ, in the gas"], "method": {"program": "PySCF 2.15.1, with density fitting. Our own code converges most of its orbitals, by direct minimisation, moves the atoms, and does some of its sums in a faster order.", "structures": "Relaxed in ωB97X-D3(BJ) and def2-TZVP (def2-SVP on C and H past 12 atoms), with core potentials beyond Kr, and with diffuse s and p functions for an anion. Differences of its forces gave the harmonic vibrations. Hirshfeld's charges and spins rest on spherical, spin-restricted Hartree–Fock atoms in their ground configurations, with fractional fillings.", "search": "A neutral's shapes, conformers and spins were searched with the learned potential OrbMol-v2, and then with DFT. Each ion was relaxed in its likely spins, first in def2-SVP, from the neutral's structure, from forms that the potential proposed and, with up to 8 atoms, from stretched and bent ones. It's the lowest form that any start reached, even if its bonds changed. Other isomers weren't searched for, and may lie lower.", "energies": "Differences of single points on those structures, with all electrons and scalar relativity (X2C), in x2c-TZVPPall with diffuse s, p and d functions (on H, x2c-TZVPall with a diffuse s). Each electronic state is the lowest found in ωB97X-D3(BJ), and the other methods start from it. Open shells are unrestricted, and so is a singlet where that was found to lower it. The main method is ωB97M-V, whose VV10 term is added after convergence, and B2GP-PLYP is a double hybrid. Each species has the spin that is lowest in ωB97M-V, unless all three other functionals put another lower. PBE0, and r²SCAN more so, tend to spread a hole or an extra electron too widely, which makes such ions too stable. An anion counts only if it holds its electron, in ωB97M-V and at its own structure, since the energy of one that doesn't depends on the basis.", "CCSD(T)": "On BHandHLYP's determinant of the same state, in x2c-QZVPPall with diffuse s to f functions (on H, x2c-TZVPPall with diffuse s and p). The empty orbitals are cut to the natural ones with fillings over about 10⁻⁴, and MP2 adds the rest. The valence is correlated, with the outer core of groups 1 to 12 and the filled d shell of groups 13 and 14. It isn't extrapolated to a complete basis.", "shared_terms": "Every method's value includes the same spin–orbit shift, from two-component X2C with Boettger's screening, in a split-valence basis, with 30% exact and 70% non-collinear Slater exchange, whose spin part is scaled where a transition metal's spin would otherwise change. In tests that scaling itself lowered a state by up to 0.14 eV (2% of an ionisation energy), and which states had it isn't recorded. The shift can also miss much of a degenerate level's lowering, which matters most in small radicals of heavy metals. Adiabatic values and thresholds are for 0 K, with the same unscaled zero-point energies. Vertical ones have none. An affinity is positive where the anion lies below the neutral.", "neutrals_whose_search_was_refined_in_PBE0-D3(BJ)_in_dft": ["LaCl2", "LaCl"]}, "checks_against_measurements": ["On 24 measured vertical ionisation energies of transition metals' compounds (d⁰ and d¹⁰ halides and oxides, metallocenes and two carbonyls), ωB97M-V is off by a mean of 0.22 eV (2.3%), which passes the limit of 5% that was set beforehand, as do its trends. Its mean signed error is -0.7%, and its largest is 0.64 eV. Its differences between related molecules are 32% off, and 27 of the 30 that are clearly not zero have the right sign. The other methods' mean errors are PBE0-D3(BJ) 3.5% on 24, r²SCAN-D4 4.2% on 24, B2GP-PLYP-D3(BJ) 4.2% on 24, CCSD(T) 1.6% on 16.", "On 23 measured adiabatic ionisation energies of transition metals' compounds (small oxides, carbonyls, Cp compounds and three monofluorides), ωB97M-V is off by a mean of 0.22 eV (2.9%), which passes the limit of 5% that was set beforehand, as do its trends. It had no case like this one, so this counts as unchecked.", "On 36 measured adiabatic electron affinities of transition metals' compounds (mostly oxides and carbonyls, with only two halides), ωB97M-V is off by a mean of 0.20 eV (9.8%), which passes the limit of 12% that was set beforehand, as do its trends. It had no case like this one, so this counts as unchecked.", "On 14 measured vertical detachment energies (two thirds of them of metal halides' closed-shell anions), ωB97M-V is off by a mean of 0.13 eV (2.7%), but that is too few to judge. It gave no value for 1 more. Its mean signed error is -2.0%, and its largest is 0.22 eV. Its differences between related molecules are 17% off, and 5 of the 5 that are clearly not zero have the right sign. The other methods' mean errors are PBE0-D3(BJ) 11.1% on 14, r²SCAN-D4 15.0% on 14, B2GP-PLYP-D3(BJ) 5.4% on 14, CCSD(T) 1.2% on 14.", "On 16 measured thresholds of dissociative ionisation (of halomethanes, three hydrides and three carbonyls), ωB97M-V is off by a mean of 0.25 eV (2.1%), which passes the limit of 3% that was set beforehand, as do its trends. It had no case like this one, so this counts as unchecked.", "Vertical affinities and the other thresholds have no check of their own."], "check_of_the_search": "120 of these molecules, of up to 25 atoms, were drawn at random and calculated again from other starts, with twice the search. Of 63 main-group ones, 59 kept their ionisation energies and adiabatic affinity within 0.05 eV (about 0.5% of an ionisation energy), and in 1 a value changed by over 0.2 eV or only one search found the ion. Of 57 with a transition metal, 54 kept their ionisation energies and adiabatic affinity within 0.05 eV (about 0.5% of an ionisation energy), and in none a value changed by over 0.2 eV or only one search found the ion.", "check_in_a_second_code": "Psi4 1.11 repeated ωB97M-V's single points for 56 small molecules drawn at random, from its own first guess and with no search for the electronic state. Of 99 adiabatic ionisation energies and affinities, 88 agree within 0.02 eV (about 0.2% of an ionisation energy, or 1% of an affinity), and 9 differ by over 0.1 eV. In 8 of those Psi4's total energies are the higher, as they would be if it stopped in a higher state. The median difference is 0.3 meV. ", "doubts": ["Some of these results are doubtful; see the notes after them."], "ionisation": {"vertical_ionisation_energy": {"eV": {"ωB97M-V": 5.95, "PBE0-D3(BJ)": 6.06, "r²SCAN-D4": 6.04, "B2GP-PLYP-D3(BJ)": 6.04, "CCSD(T)": 6.03}, "agreement": "They agree on its sign, and span 0.11 eV (2% of ωB97M-V's).", "of_which_eV": {"spin–orbit": 0.0}}, "adiabatic_ionisation_energy": {"eV": {"ωB97M-V": 5.86, "PBE0-D3(BJ)": 5.94, "r²SCAN-D4": 5.93, "B2GP-PLYP-D3(BJ)": 5.96, "CCSD(T)": 5.94}, "agreement": "They agree on its sign, and span 0.10 eV (2% of ωB97M-V's).", "of_which_eV": {"zero-point": 0.01, "spin–orbit": 0.0}}, "the_ion's_relaxation_from_the_neutral's_structure_in_ωB97M-V_eV": -0.1, "the_orbital_that_is_emptied_in_ωB97M-V": {"percent_on": {"La 6s": 55, "La 5d": 35, "beyond the free atoms' filled and partly filled shells": 9}, "rms_radius_Å": 2.2, "without_that_electron_it_is_a": "singlet"}}, "attachment": {"vertical_electron_affinity": {"eV": {"ωB97M-V": 1.21, "PBE0-D3(BJ)": 1.1, "r²SCAN-D4": 0.92, "B2GP-PLYP-D3(BJ)": 1.2, "CCSD(T)": 1.4}, "agreement": "They agree on its sign, and span 0.48 eV (40% of ωB97M-V's).", "of_which_eV": {"spin–orbit": 0.02}}, "adiabatic_electron_affinity": {"eV": {"ωB97M-V": 1.28, "PBE0-D3(BJ)": 1.12, "r²SCAN-D4": 1.19, "B2GP-PLYP-D3(BJ)": 1.27, "CCSD(T)": 1.46}, "agreement": "They agree on its sign, and span 0.34 eV (27% of ωB97M-V's).", "of_which_eV": {"zero-point": 0.01, "spin–orbit": 0.01}}, "anion's_vertical_detachment_energy": {"eV": {"ωB97M-V": 1.34, "PBE0-D3(BJ)": 1.22, "r²SCAN-D4": 1.27, "B2GP-PLYP-D3(BJ)": 1.33, "CCSD(T)": 1.52}, "agreement": "They agree on its sign, and span 0.30 eV (22% of ωB97M-V's).", "of_which_eV": {"spin–orbit": 0.02}}, "the_ion's_relaxation_from_the_neutral's_structure_in_ωB97M-V_eV": -0.08, "the_extra_electron's_orbital_in_the_relaxed_anion_in_ωB97M-V": {"percent_on": {"La 6s": 70, "La 5d": 21, "beyond the free atoms' filled and partly filled shells": 8}, "rms_radius_Å": 2.7, "without_that_electron_it_is_a": "doublet"}}, "breaking": {"a_threshold_is": "The least energy that an electron has to bring, for two parts at rest in their lowest forms. An ion can appear later than that, since no barrier or rate of breaking is calculated, and attachment happens only at the molecule's resonances, which aren't calculated either. A negative threshold means that the step gives out energy. To break a bond into neutrals or an ion pair, an electron usually has to excite the molecule first, which can take several eV more than the energy given. Only the breaks that are listed were calculated, and another, such as one within a ligand or the loss of H2 or HX, may need less.", "breaks": [{"parts": [{"species": "LaCl", "name": "lanthanum monochloride", "spins": {"LaCl": "singlet", "LaCl⁺": "doublet", "LaCl⁻": "doublet"}, "in_ωB97M-V_eV": {"adiabatic ionisation energy": 5.62, "adiabatic electron affinity": 0.89}}, {"species": "Cl", "name": "chlorine atom", "spins": {"Cl": "doublet", "Cl⁺": "triplet", "Cl⁻": "singlet"}, "in_ωB97M-V_eV": {"adiabatic ionisation energy": 12.99, "adiabatic electron affinity": 3.59}}], "thresholds": [{"bond dissociation energy at 0 K": "LaCl2 → LaCl + Cl", "eV": {"ωB97M-V": 5.18, "PBE0-D3(BJ)": 5.2, "r²SCAN-D4": 5.21, "B2GP-PLYP-D3(BJ)": 5.24, "CCSD(T)": 5.12}, "agreement": "They agree on its sign, and span 0.12 eV (2% of ωB97M-V's).", "of_which_eV": {"zero-point": -0.02, "spin–orbit": -0.05}}, {"dissociative ionisation": "e⁻ + LaCl2 → LaCl⁺ + Cl + 2 e⁻", "eV": {"ωB97M-V": 10.8, "PBE0-D3(BJ)": 10.86, "r²SCAN-D4": 10.93, "B2GP-PLYP-D3(BJ)": 10.94, "CCSD(T)": 10.86}, "agreement": "They agree on its sign, and span 0.14 eV (1% of ωB97M-V's).", "of_which_eV": {"zero-point": -0.02, "spin–orbit": -0.04}, "dissociation_energy_of_LaCl2⁺_into_these_in_ωB97M-V_eV": 4.95}, {"dissociative ionisation": "e⁻ + LaCl2 → LaCl + Cl⁺ + 2 e⁻", "eV": {"ωB97M-V": 18.17, "PBE0-D3(BJ)": 18.17, "r²SCAN-D4": 18.24, "B2GP-PLYP-D3(BJ)": 18.13, "CCSD(T)": 18.02}, "agreement": "They agree on its sign, and span 0.22 eV (1% of ωB97M-V's).", "of_which_eV": {"zero-point": -0.02, "spin–orbit": -0.02}, "dissociation_energy_of_LaCl2⁺_into_these_in_ωB97M-V_eV": 12.31}, {"dissociative attachment": "e⁻ + LaCl2 → LaCl⁻ + Cl", "eV": {"ωB97M-V": 4.29, "PBE0-D3(BJ)": 4.25, "r²SCAN-D4": 4.31, "B2GP-PLYP-D3(BJ)": 4.35, "CCSD(T)": 4.04}, "agreement": "They agree on its sign, and span 0.31 eV (7% of ωB97M-V's).", "of_which_eV": {"zero-point": -0.03, "spin–orbit": -0.13}, "dissociation_energy_of_LaCl2⁻_into_these_in_ωB97M-V_eV": 5.57}, {"dissociative attachment": "e⁻ + LaCl2 → LaCl + Cl⁻", "eV": {"ωB97M-V": 1.6, "PBE0-D3(BJ)": 1.68, "r²SCAN-D4": 1.64, "B2GP-PLYP-D3(BJ)": 1.73, "CCSD(T)": 1.6}, "agreement": "They agree on its sign, and span 0.13 eV (8% of ωB97M-V's).", "of_which_eV": {"zero-point": -0.02, "spin–orbit": -0.01}, "dissociation_energy_of_LaCl2⁻_into_these_in_ωB97M-V_eV": 2.88}, {"ion pair": "e⁻ + LaCl2 → LaCl⁺ + Cl⁻ + e⁻", "eV": {"ωB97M-V": 7.22, "PBE0-D3(BJ)": 7.34, "r²SCAN-D4": 7.36, "B2GP-PLYP-D3(BJ)": 7.44, "CCSD(T)": 7.33}, "agreement": "They agree on its sign, and span 0.22 eV (3% of ωB97M-V's).", "of_which_eV": {"zero-point": -0.02, "spin–orbit": 0.0}}]}], "notes": ["In ωB97M-V the lowest dissociative ionisation here is e⁻ + LaCl2 → LaCl⁺ + Cl + 2 e⁻, at 10.80 eV. It's the lowest in the other methods too.", "In ωB97M-V the lowest dissociative attachment here is e⁻ + LaCl2 → LaCl + Cl⁻, at 1.60 eV. It's the lowest in the other methods too."]}, "structures": [{"species": "LaCl2", "spin": "doublet", "⟨S²⟩_in_ωB97M-V": 0.75, "in_ωB97X-D3(BJ)": {"parts": [{"part": "La", "count": 1, "Hirshfeld_charge_e": 0.64, "Hirshfeld_spin": 0.97}, {"part": "Cl", "count": 2, "distances_Å": {"La–Cl": 2.565}, "Hirshfeld_charge_e": -0.32, "Hirshfeld_spin": 0.02}], "angles_degrees": {"Cl–La–Cl": [116]}, "zero_point_energy_eV": 0.047, "harmonic_wavenumbers_cm⁻¹": "64 340 348", "atoms_Å": "La 0.000 0.000 0.000; Cl -2.389 -0.683 0.634; Cl 1.271 -1.598 -1.552"}}, {"species": "LaCl2⁺", "spin": "singlet", "starts_relaxed": {"by the learned potential": 22, "by DFT": 7}, "in_ωB97X-D3(BJ)": {"parts": [{"part": "La", "count": 1, "Hirshfeld_charge_e": 1.38}, {"part": "Cl", "count": 2, "distances_Å": {"La–Cl": 2.485}, "Hirshfeld_charge_e": -0.19}], "angles_degrees": {"Cl–La–Cl": [110]}, "zero_point_energy_eV": 0.055, "harmonic_wavenumbers_cm⁻¹": "81 399 400", "atoms_Å": "La 0.000 0.000 0.000; Cl -2.285 -0.723 0.658; Cl 1.016 -1.709 -1.493"}}, {"species": "LaCl2⁻", "spin": "singlet", "spins_relaxed": ["singlet", "triplet"], "electronic_energies_of_other_low_spins_over_this_one_eV": {"triplet": {"ωB97M-V": 0.4, "PBE0-D3(BJ)": 0.08, "r²SCAN-D4": 0.14, "B2GP-PLYP-D3(BJ)": 0.32}}, "starts_relaxed": {"by the learned potential": 36, "by DFT": 14}, "in_ωB97X-D3(BJ)": {"parts": [{"part": "La", "count": 1, "Hirshfeld_charge_e": -0.16}, {"part": "Cl", "count": 2, "distances_Å": {"La–Cl": 2.641}, "Hirshfeld_charge_e": -0.42}], "angles_degrees": {"Cl–La–Cl": [127]}, "zero_point_energy_eV": 0.039, "harmonic_wavenumbers_cm⁻¹": "43 287 299", "atoms_Å": "La 0.000 0.000 0.000; Cl -1.554 1.446 1.570; Cl 2.487 0.540 -0.706"}}], "notes_on_the_results": {"doubts": ["The methods disagree on the spin of LaCl: the triplet is lower in r²SCAN-D4, by up to 0.02 eV. The relaxed LaCl is taken as the singlet in every method.", "In ωB97M-V, LaCl is a mixture of spins (⟨S²⟩ is 0.33, against 0.00 for a pure singlet), and no energy is corrected for that.", "In the reference determinant of B2GP-PLYP-D3(BJ), LaCl⁻ is a mixture of spins (⟨S²⟩ is 1.04, against 0.75 for a pure doublet), which makes B2GP-PLYP-D3(BJ) less sure."]}, "run_times": ["ωB97X-D3(BJ) relaxations of a neutral species, with its vibrations, and its single points in four functionals and with spin–orbit coupling, and its ions at that structure, its Hartree–Fock orbitals and its dipole in small fields, in PySCF, 3 runs (1 to 3 atoms): 20 to 369 s each on 4 vCPUs (AMD EPYC).", "CCSD(T) in a quadruple-zeta basis, in PySCF, 3 runs (3 atoms): 60 to 403 s each on 8 vCPUs (AMD EPYC).", "search over the ions' shapes, conformers and spins, with the learned potential OrbMol-v2 (3 atoms): 16 s on 4 vCPUs (AMD EPYC).", "ωB97X-D3(BJ) relaxations of a cation, with its vibrations, and its single points in four functionals and with spin–orbit coupling, in PySCF, 3 runs (1 to 3 atoms): 14 to 143 s each on 4 vCPUs (AMD EPYC).", "ωB97X-D3(BJ) relaxations of an anion, with its vibrations, and its single points in four functionals and with spin–orbit coupling, in PySCF, 3 runs (1 to 3 atoms): 13 to 654 s each on 4 vCPUs (AMD EPYC).", "CCSD(T) in a quadruple-zeta basis, in PySCF, 6 runs (1 to 2 atoms): 6 to 269 s each on 4 vCPUs (AMD EPYC)."]}